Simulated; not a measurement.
{"material": "amorphous Si₂Ta₂O₉ on monolayer MoTe₂", "family": "amorphous insulators on monolayer channels", "design": {"channel": "MoTe2", "host": "Si", "guest": "Ta", "share": 0.5, "nitrogen": 0}, "what": "one cell of amorphous Si₂Ta₂O₉", "formula": "Ta16O72Si16", "method": "Quenched from the melt with the learned potential PET-MAD, which also gave the vibrations, and relaxed with its cell in r²SCAN (our DFT code). The gap with vibrations is from one snapshot, so its difference from the gap at rest is noisy. A gap is at Γ. It passes over one filled level for every 20 anions, and up to as many empty ones that are spread over fewer than ten atoms. The optical permittivity is from r²SCAN in VASP.", "check_against_measurements": {"summary": "This method failed its check, against 20 barriers for holes by photoemission on MoS₂ and WS₂ of one or more layers. A change of insulator was 1.31 eV off (root mean square), where 0.5 was allowed and predicting no change gives 1.28. The values were 1.0 eV off, and the worst, one each of TiO₂ and ZnO, 2.5 eV. Three changes of channel on silica were 0.95 eV off, against 0.57. Six conduction edges by internal photoemission were from 0.4 eV too low to 1.4 eV too high. These figures are from before hydrogen was tethered to the anions in the melt. The channel's gap, which the barrier for electrons subtracts, is unchecked, as are the density, the permittivity and the bonds.", "properties": {}}, "caveats": ["By our own rule, a cell is partly crystallised if its cations' strongest Bragg peak is over half a perfect crystal's. Glassy ones have 0.15 to 0.4 of it, and some lie between.", "The hybrid's gaps of these glasses can miss those of real films by about 2 eV either way. Silica's is 9.9 eV against a measured 8.9 (Afanas'ev and Stesmans, 2000)."], "quench_ps": 13.8, "partly_crystallised": false, "density_g_cm3": 4.215, "optical_permittivity_zz": 2.763, "gap_ev": {"r2scan": 4.291, "hse06": 5.408, "dielectric_dependent_pbe0": 7.269, "dielectric_dependent_pbe0_with_vibrations": 7.24}, "cations": {"Si": {"anions_around": 4.0, "median_bond_angstrom": 1.622}, "Ta": {"anions_around": 5.188, "median_bond_angstrom": 1.925}}, "largest_force_left_ev_angstrom": 0.05, "structure_from_learned_potential": {"lattice_angstrom": [[12.04, 0.0, 0.0], [0.0, 12.04, 0.0], [0.0, 0.0, 12.04]], "sites_fractional": [["Si", 0.3513, 0.0779, 0.3535], ["O", 0.907, 0.1221, 0.7153], ["O", 0.8243, 0.4119, 0.6436], ["Si", 0.8048, 0.291, 0.9966], ["O", 0.4008, 0.1969, 0.3182], ["O", 0.8734, 0.3687, 0.9029], ["O", 0.4007, 0.0508, 0.0519], ["O", 0.6473, 0.2662, 0.7525], ["O", 0.4851, 0.6591, 0.421], ["O", 0.0006, 0.7577, 0.9404], ["O", 0.2958, 0.022, 0.2429], ["O", 0.9716, 0.0743, 0.9242], ["O", 0.2371, 0.8039, 0.7664], ["O", 0.6045, 0.6834, 0.793], ["Ta", 0.8309, 0.0616, 0.8422], ["Si", 0.0188, 0.8477, 0.5025], ["O", 0.09, 0.2941, 0.9029], ["O", 0.1326, 0.8046, 0.5609], ["Si", 0.2972, 0.7649, 0.8791], ["Ta", 0.6226, 0.7068, 0.3556], ["O", 0.8666, 0.1958, 0.3147], ["Si", 0.5424, 0.8011, 0.1048], ["Ta", 0.1147, 0.127, 0.9531], ["O", 0.1055, 0.4651, 0.5001], ["O", 0.3507, 0.8758, 0.9409], ["O", 0.2104, 0.7076, 0.9654], ["O", 0.6438, 0.5517, 0.332], ["Ta", 0.1192, 0.725, 0.2729], ["O", 0.5201, 0.1145, 0.9016], ["O", 0.776, 0.7185, 0.3952], ["O", 0.0611, 0.5443, 0.9498], ["O", 0.601, 0.4131, 0.504], ["Ta", 0.2895, 0.9339, 0.1172], ["Si", 0.1532, 0.1764, 0.4406], ["O", 0.1834, 0.9999, 0.0176], ["O", 0.2681, 0.1994, 0.9541], ["O", 0.3955, 0.6786, 0.8526], ["O", 0.7435, 0.2372, 0.5187], ["Ta", 0.9942, 0.2406, 0.2227], ["Si", 0.814, 0.2742, 0.4091], ["O", 0.2639, 0.6521, 0.6146], ["Si", 0.6154, 0.9504, 0.7023], ["Ta", 0.6868, 0.3506, 0.6248], ["Ta", 0.4901, 0.9684, 0.9394], ["O", 0.4399, 0.2787, 0.1213], ["O", 0.2541, 0.0859, 0.4453], ["Si", 0.8295, 0.6869, 0.5131], ["O", 0.3984, 0.8262, 0.5281], ["O", 0.5349, 0.5188, 0.9185], ["Ta", 0.0151, 0.4169, 0.8679], ["Ta", 0.9474, 0.7939, 0.8003], ["Si", 0.7052, 0.7153, 0.7132], ["Ta", 0.9681, 0.4477, 0.5621], ["O", 0.3047, 0.3893, 0.2521], ["O", 0.5196, 0.3773, 0.2997], ["O", 0.4525, 0.3178, 0.8801], ["O", 0.0791, 0.1548, 0.3308], ["O", 0.5936, 0.8451, 0.4308], ["O", 0.9097, 0.5799, 0.5057], ["O", 0.2107, 0.2963, 0.4292], ["O", 0.3054, 0.5315, 0.4275], ["O", 0.1371, 0.0975, 0.7846], ["O", 0.2539, 0.7426, 0.3601], ["O", 0.6909, 0.8434, 0.6768], ["O", 0.8424, 0.9075, 0.8614], ["O", 0.6207, 0.4659, 0.7253], ["O", 0.6838, 0.3515, 0.9827], ["Ta", 0.0427, 0.0641, 0.6657], ["O", 0.7784, 0.1664, 0.9472], ["O", 0.6142, 0.7583, 0.2085], ["O", 0.42, 0.8384, 0.145], ["O", 0.8237, 0.6986, 0.7766], ["O", 0.5947, 0.9123, 0.0405], ["O", 0.5433, 0.7112, 0.007], ["O", 0.0254, 0.804, 0.372], ["O", 0.0278, 0.4355, 0.7161], ["O", 0.0174, 0.9154, 0.7321], ["O", 0.0147, 0.9781, 0.5254], ["O", 0.0586, 0.676, 0.1297], ["O", 0.8763, 0.29, 0.1081], ["O", 0.449, 0.0008, 0.3995], ["O", 0.0725, 0.1792, 0.0993], ["Si", 0.4142, 0.3127, 0.2515], ["Ta", 0.5923, 0.3832, 0.8555], ["O", 0.5465, 0.9852, 0.5933], ["O", 0.5248, 0.913, 0.7976], ["O", 0.9243, 0.3378, 0.462], ["O", 0.7249, 0.6547, 0.5939], ["Si", 0.494, 0.9131, 0.4906], ["O", 0.1232, 0.5763, 0.308], ["Si", 0.622, 0.4253, 0.3706], ["Si", 0.172, 0.7347, 0.6689], ["Ta", 0.3388, 0.6815, 0.4741], ["Si", 0.5205, 0.647, 0.8911], ["O", 0.908, 0.7882, 0.5577], ["O", 0.0929, 0.1729, 0.5619], ["O", 0.1907, 0.8322, 0.176], ["O", 0.7359, 0.3605, 0.3415], ["Si", 0.0848, 0.6699, 0.9997], ["O", 0.0576, 0.6927, 0.7293], ["O", 0.6957, 0.0421, 0.7569], ["Ta", 0.1957, 0.4383, 0.3614], ["Ta", 0.4128, 0.2075, 0.9866], ["O", 0.0652, 0.3682, 0.2623]]}, "structure_after_r2scan": {"lattice_angstrom": [[12.239, -0.117, -0.099], [-0.117, 12.291, -0.121], [-0.099, -0.121, 11.78]], "sites_fractional": [["Si", 0.3477, 0.0821, 0.3598], ["O", 0.9055, 0.1107, 0.7095], ["O", 0.8265, 0.4183, 0.6424], ["Si", 0.8115, 0.2948, 0.99], ["O", 0.3997, 0.198, 0.3254], ["O", 0.8816, 0.3662, 0.895], ["O", 0.3983, 0.0491, 0.054], ["O", 0.6508, 0.2707, 0.754], ["O", 0.4878, 0.6553, 0.4433], ["O", 0.01, 0.7576, 0.9367], ["O", 0.2927, 0.0241, 0.2461], ["O", 0.9751, 0.0792, 0.9233], ["O", 0.2366, 0.8033, 0.7666], ["O", 0.6073, 0.6803, 0.7963], ["Ta", 0.8352, 0.0596, 0.8427], ["Si", 0.0207, 0.8428, 0.4988], ["O", 0.0965, 0.2928, 0.9019], ["O", 0.1334, 0.8036, 0.5581], ["Si", 0.3008, 0.7628, 0.8775], ["Ta", 0.6173, 0.7051, 0.3672], ["O", 0.8634, 0.2016, 0.3081], ["Si", 0.5334, 0.7996, 0.1125], ["Ta", 0.1191, 0.1294, 0.9517], ["O", 0.0989, 0.4748, 0.4929], ["O", 0.3506, 0.8735, 0.9437], ["O", 0.2163, 0.7024, 0.9624], ["O", 0.6395, 0.5522, 0.3401], ["Ta", 0.1251, 0.7203, 0.2697], ["O", 0.5257, 0.1076, 0.9109], ["O", 0.7714, 0.7248, 0.3943], ["O", 0.0652, 0.5446, 0.9398], ["O", 0.6022, 0.4102, 0.5061], ["Ta", 0.2861, 0.9348, 0.1176], ["Si", 0.1513, 0.1839, 0.4438], ["O", 0.1832, 0.0035, 0.0177], ["O", 0.2741, 0.1922, 0.9442], ["O", 0.3973, 0.6802, 0.8454], ["O", 0.7461, 0.2431, 0.5143], ["Ta", 0.9947, 0.2442, 0.2209], ["Si", 0.81, 0.2808, 0.401], ["O", 0.2588, 0.6521, 0.6148], ["Si", 0.6141, 0.9457, 0.7092], ["Ta", 0.6916, 0.352, 0.6255], ["Ta", 0.4912, 0.9652, 0.9496], ["O", 0.4371, 0.273, 0.1238], ["O", 0.2507, 0.0972, 0.4495], ["Si", 0.8281, 0.6893, 0.5115], ["O", 0.392, 0.8277, 0.5302], ["O", 0.5305, 0.5195, 0.9172], ["Ta", 0.0229, 0.4118, 0.8634], ["Ta", 0.95, 0.7962, 0.7976], ["Si", 0.7044, 0.7167, 0.7153], ["Ta", 0.9651, 0.4555, 0.5575], ["O", 0.3012, 0.3804, 0.2543], ["O", 0.5139, 0.3794, 0.3011], ["O", 0.4621, 0.3108, 0.882], ["O", 0.0761, 0.1614, 0.3316], ["O", 0.5818, 0.8462, 0.4295], ["O", 0.9035, 0.5839, 0.5028], ["O", 0.2047, 0.3042, 0.4396], ["O", 0.3057, 0.5316, 0.4281], ["O", 0.1353, 0.0949, 0.7818], ["O", 0.2609, 0.7363, 0.3565], ["O", 0.6862, 0.841, 0.6801], ["O", 0.8504, 0.9087, 0.8626], ["O", 0.6271, 0.4661, 0.7279], ["O", 0.6945, 0.3577, 0.9815], ["Ta", 0.0408, 0.0597, 0.6603], ["O", 0.7842, 0.1711, 0.9426], ["O", 0.5986, 0.7483, 0.2168], ["O", 0.4149, 0.842, 0.15], ["O", 0.8237, 0.7041, 0.776], ["O", 0.5917, 0.9086, 0.0545], ["O", 0.5346, 0.7121, 0.0096], ["O", 0.0269, 0.7931, 0.3677], ["O", 0.0313, 0.4282, 0.7088], ["O", 0.0209, 0.913, 0.7281], ["O", 0.0187, 0.9721, 0.5161], ["O", 0.0644, 0.672, 0.1239], ["O", 0.8831, 0.2963, 0.1044], ["O", 0.4399, 0.0046, 0.4092], ["O", 0.0762, 0.1835, 0.0989], ["Si", 0.4103, 0.3096, 0.2552], ["Ta", 0.5953, 0.3867, 0.8587], ["O", 0.5435, 0.9805, 0.6002], ["O", 0.5275, 0.9081, 0.8062], ["O", 0.9189, 0.3492, 0.4522], ["O", 0.7225, 0.659, 0.5906], ["Si", 0.4866, 0.9133, 0.4934], ["O", 0.1334, 0.5734, 0.2985], ["Si", 0.6192, 0.4261, 0.3707], ["Si", 0.1691, 0.7344, 0.6674], ["Ta", 0.3399, 0.6801, 0.4783], ["Si", 0.5182, 0.6459, 0.8903], ["O", 0.9103, 0.7882, 0.5574], ["O", 0.0859, 0.1722, 0.5623], ["O", 0.19, 0.8324, 0.175], ["O", 0.7282, 0.3614, 0.3343], ["Si", 0.0907, 0.6677, 0.9916], ["O", 0.0553, 0.693, 0.7237], ["O", 0.6965, 0.0373, 0.7623], ["Ta", 0.1953, 0.4395, 0.3613], ["Ta", 0.4161, 0.2017, 0.9846], ["O", 0.0662, 0.3698, 0.2618]]}, "run_times": ["r²SCAN and HSE06 on the channel in our DFT code, 2 runs (3 to 12 atoms): 17 to 235 s each on 16 vCPUs (AMD EPYC, Intel Xeon).", "melt, quench and vibrations of the glass with PET-MAD, 6 runs (104 atoms): 1,718 to 2,191 s each on 4 vCPUs (AMD EPYC).", "r²SCAN relaxation of the glass in our DFT code, 6 runs (104 atoms): 182 to 539 s each on 16 vCPUs (AMD EPYC, Intel Xeon).", "levels of the glass in our DFT code, once with HSE06 and twice with dielectric-dependent PBE0, 6 runs (104 atoms): 229 to 577 s each on 16 vCPUs (AMD EPYC, Intel Xeon).", "melt and quench of the film with PET-MAD, 16 runs (155 atoms): 921 to 2,681 s each on 4 vCPUs (AMD EPYC, Intel Xeon).", "relaxation of the sheet on the film with PET-MAD and D3, 16 runs (191 atoms): 321 to 770 s each on 4 vCPUs (AMD EPYC, Intel Xeon).", "r²SCAN+rVV10 relaxation of the stack in our DFT code, 16 runs (191 atoms): 99 to 500 s each on 16 vCPUs (AMD EPYC, Intel Xeon)."]}